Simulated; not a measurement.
{"material": "amorphous SiO₂/largely crystalline HfO₂ with an oxide layer of 75% Ca and 25% In", "family": "dipole layers between amorphous silica and largely crystalline hafnia", "design": {"dopant": "In", "codopant": "Ca", "share": 75}, "added_cations_1e14_per_cm2": {"Ca": 5.44, "In": 1.81}, "method": "Learned potentials made this structure. NEP89 quenched the two films, and PET-MAD relaxed them, and then, with every mass set to 25 u, melted the middle of the stack at 5000 K, held it at 3200 K for 4.5 ps, cooled it to 1400 K in 9 ps and then to 100 K, and relaxed it. r²SCAN at 500 eV (PAW, Γ point, dipole correction) then relaxed it for up to 12 steps, towards 0.12 eV/Å. Atoms tagged 0 stayed where the potentials put them, and those tagged 2 moved as one body. The undoped stacks' and crystalline oxides' values were calculated beforehand in the DFT code, with the same PAW files. A threshold shift is the vacuum step of a blank, which is the same stack with a layer of HfO₂, less this stack's.", "check_against_measurements": "This method missed its check: for six elements, differences between mean shifts were 0.32 V off, where 0.25 was allowed and predicting no change gives 0.44. That supports a large change's direction, and not its size. The other quantities are unchecked. No measured shift was compared for Ca. No measured shift was compared for In.", "limits": "There is no silicon channel, gate metal or fixed charge, and the layer was put at the interface by hand. The potentials have no explicit long-range electrostatics. PET-MAD's energies favour large dipoles more than r²SCAN's do, so it probably exaggerates differences between layers. The slab's free faces can set its gap. The melt's height is fixed by an assumed volume for each oxide, which the added thickness mostly repeats.", "note": "This is one small glass. Its step scatters from glass to glass by 0.6 to 1.2 V, depending on the layer, so only the mean of many is a prediction. A state's shares are as the DFT code divides it among the atoms, and another division would give other shares.", "zero_of_the_shifts": "The blank only adds HfO₂ to HfO₂, which should shift nothing, yet its vacuum step lies 0.26 ± 0.05 V from that of the stack with no layer, for an unknown cause. So the zero of these shifts is unsure by about that much, and those from the blank were mostly more negative than the measured ones.", "threshold_shift_of_all_cells_V": {"mean": -0.703, "standard_error": 0.071, "cells": 127, "mean_from_the_stack_with_no_layer": -0.442}, "r2SCAN": {"vacuum_step_hafnia_less_silica_eV": -1.301, "slab_gap_eV": 2.124, "highest_filled_state_shares": {"Si": 0.03, "O": 0.95, "Hf": 0.0, "Ca": 0.02, "In": 0.0}, "lowest_empty_state_shares": {"Si": 0.03, "O": 0.5, "Hf": 0.02, "Ca": 0.03, "In": 0.41}, "threshold_shift_V": -0.54, "largest_force_left_eV_per_angstrom": 0.067, "dopants": {"Ca": {"effective_coordination_number": 4.03, "oxygen_bond_angstrom": 2.295, "share_of_its_oxygens_on_Si": 0.59, "share_of_its_oxygens_on_Hf": 0.64}, "In": {"effective_coordination_number": 5.09, "oxygen_bond_angstrom": 2.154, "share_of_its_oxygens_on_Si": 0.36, "share_of_its_oxygens_on_Hf": 0.82}}, "Si_O_Si_bridges": 40, "oxygens_on_one_Si": 16, "O_O_bonds": 0}, "structure_from_the_learned_potentials": {"cell_angstrom": [10.5, 10.5, 29.0], "elements": "Si O O O O Si Si O O O Si O Si O O Si Si O Si Si O O O O O O O Si O O Si O O O O O O O Si O Si Si O O Si O Si O O O O Si O O O O Si O O O Si O O Si O O Si O O Si Si Si O O O O Hf O O Hf Hf O O O O O Hf O O O O O Hf O O O Hf O O O O O O Hf O O Hf Hf Hf O O O O O Hf O O Hf Hf Hf O O Hf O O Hf O O O O Hf Hf O O Hf O Hf O Hf Hf O Hf Hf O O O Ca Ca O O Ca Ca In O O Ca O O In Ca O", "tags": "11111010010010001101010101001101001111001001101010010010000111100101101111211121121112111212112221221111212212122111111222222121212211222212222211111111111111111", "positions_angstrom": [[6.813, 5.1, 11.585], [9.51, 6.158, 11.018], [1.334, 9.857, 12.24], [8.355, 8.241, 10.076], [8.065, 4.84, 12.707], [1.683, 9.349, 5.998], [9.165, 6.923, 9.641], [3.358, 4.165, 8.594], [4.925, 0.256, 5.755], [9.558, 0.314, 11.492], [9.61, 0.079, 6.182], [5.833, 0.377, 8.222], [0.491, 3.554, 10.963], [0.012, 7.313, 8.874], [5.95, 8.423, 5.426], [5.747, 9.278, 8.492], [8.054, 2.773, 10.006], [1.085, 2.059, 11.378], [7.364, 8.308, 6.27], [8.156, 0.572, 15.073], [2.105, 6.207, 7.841], [5.672, 3.547, 14.506], [8.967, 1.576, 6.004], [9.552, 3.258, 10.319], [4.511, 8.769, 7.547], [5.65, 8.77, 10.034], [7.072, 8.589, 7.853], [4.584, 9.181, 5.953], [7.439, 1.602, 10.967], [2.498, 10.066, 18.003], [1.116, 0.447, 8.303], [3.293, 1.104, 13.203], [8.209, 4.13, 6.694], [3.106, 8.949, 5.275], [10.042, 6.526, 13.684], [7.2, 9.927, 15.731], [3.203, 4.182, 13.713], [1.804, 2.311, 15.181], [8.014, 2.541, 6.926], [8.266, 6.064, 8.595], [9.652, 5.54, 12.512], [0.682, 6.831, 7.47], [0.907, 7.991, 6.391], [2.302, 10.158, 15.335], [6.974, 8.274, 10.898], [1.533, 2.036, 8.288], [8.022, 0.436, 11.959], [8.243, 2.182, 8.498], [1.466, 4.532, 10.128], [2.145, 10.183, 7.31], [6.48, 2.259, 6.518], [0.672, 0.43, 11.294], [10.131, 0.107, 7.74], [10.202, 5.732, 6.814], [4.825, 6.118, 14.409], [7.892, 6.78, 6.101], [8.597, 5.654, 7.045], [3.987, 2.076, 7.328], [8.492, 9.428, 5.862], [3.289, 6.551, 10.15], [4.734, 4.629, 13.739], [7.208, 9.503, 11.924], [7.113, 4.111, 10.329], [5.31, 1.259, 6.959], [0.48, 10.253, 5.304], [3.579, 1.878, 9.858], [3.064, 2.584, 8.526], [1.156, 10.386, 9.816], [6.7, 6.726, 11.38], [2.675, 5.5, 9.161], [2.799, 1.101, 14.688], [3.49, 7.177, 14.551], [0.17, 4.282, 12.408], [7.667, 2.085, 15.731], [1.974, 9.246, 21.912], [0.148, 5.388, 20.143], [9.033, 6.764, 19.583], [5.551, 0.817, 17.7], [8.973, 9.246, 21.91], [3.966, 9.904, 16.705], [1.805, 6.382, 19.467], [3.724, 8.92, 23.724], [6.752, 4.319, 16.759], [10.334, 7.987, 16.022], [0.258, 7.742, 19.07], [1.97, 1.273, 21.71], [9.685, 6.213, 15.87], [9.018, 0.167, 17.99], [3.368, 5.037, 20.041], [5.473, 3.994, 21.91], [1.956, 5.2, 17.781], [8.974, 3.998, 21.913], [5.161, 8.377, 19.837], [9.734, 0.38, 15.26], [3.723, 1.227, 23.664], [0.222, 6.479, 23.675], [3.725, 10.358, 22.194], [3.013, 7.87, 13.223], [7.224, 6.478, 23.67], [1.975, 3.997, 21.908], [7.845, 6.089, 15.183], [7.278, 2.554, 19.865], [3.493, 7.584, 19.536], [5.526, 1.553, 19.657], [0.226, 3.668, 23.723], [7.472, 5.334, 20.041], [5.473, 7.773, 23.3], [0.222, 10.36, 22.194], [5.481, 2.616, 16.487], [7.222, 3.668, 23.725], [9.3, 2.9, 18.434], [0.223, 8.921, 23.723], [8.971, 1.274, 21.713], [4.122, 10.239, 20.075], [2.082, 4.356, 15.53], [1.735, 2.308, 18.254], [4.199, 1.186, 15.657], [8.923, 1.306, 19.603], [7.684, 4.089, 18.55], [8.973, 7.774, 23.301], [8.975, 6.525, 21.716], [3.725, 6.477, 23.672], [5.473, 2.522, 23.3], [5.471, 1.273, 21.714], [0.223, 1.227, 23.666], [2.188, 0.864, 19.531], [7.222, 8.919, 23.724], [5.337, 3.281, 18.447], [5.471, 6.521, 21.716], [8.894, 5.777, 17.8], [8.974, 2.522, 23.299], [1.972, 7.775, 23.304], [0.271, 0.337, 20.023], [3.627, 2.237, 19.941], [0.224, 5.112, 22.201], [5.474, 9.244, 21.908], [3.724, 5.111, 22.199], [7.224, 1.226, 23.671], [3.222, 3.733, 18.569], [7.224, 5.11, 22.198], [1.972, 6.525, 21.719], [1.974, 2.522, 23.296], [7.225, 10.36, 22.197], [3.723, 3.668, 23.724], [2.268, 6.324, 15.189], [7.372, 7.961, 19.203], [0.336, 9.407, 17.529], [3.456, 2.666, 11.789], [5.334, 8.705, 17.841], [4.169, 8.142, 15.68], [6.048, 6.816, 16.326], [0.815, 8.79, 14.114], [7.233, 9.689, 17.836], [7.088, 0.048, 20.01], [0.024, 4.352, 15.662], [2.961, 8.523, 11.143], [5.392, 4.622, 12.229], [3.783, 3.778, 16.527], [7.692, 4.041, 14.832], [10.413, 2.143, 16.563], [7.829, 0.897, 13.484]]}, "structure_after_r2SCAN": {"cell_angstrom": [10.5, 10.5, 29.0], "elements": "Si O O O O Si Si O O O Si O Si O O Si Si O Si Si O O O O O O O Si O O Si O O O O O O O Si O Si Si O O Si O Si O O O O Si O O O O Si O O O Si O O Si O O Si O O Si Si Si O O O O Hf O O Hf Hf O O O O O Hf O O O O O Hf O O O Hf O O O O O O Hf O O Hf Hf Hf O O O O O Hf O O Hf Hf Hf O O Hf O O Hf O O O O Hf Hf O O Hf O Hf O Hf Hf O Hf Hf O O O Ca Ca O O Ca Ca In O O Ca O O In Ca O", "tags": "11111010010010001101010101001101001111001001101010010010000111100101101111211121121112111212112221221111212212122111111222222121212211222212222211111111111111111", "positions_angstrom": [[6.976, 5.15, 11.627], [9.586, 6.218, 11.018], [1.618, 9.948, 12.213], [8.388, 8.277, 10.043], [8.234, 4.984, 12.757], [1.683, 9.349, 5.998], [9.17, 6.937, 9.632], [3.358, 4.165, 8.594], [4.925, 0.256, 5.755], [9.712, 0.252, 11.565], [9.61, 0.079, 6.182], [5.833, 0.377, 8.222], [0.566, 3.55, 10.947], [0.012, 7.313, 8.874], [5.95, 8.423, 5.426], [5.747, 9.278, 8.492], [8.146, 2.772, 10.012], [1.181, 2.08, 11.396], [7.364, 8.308, 6.27], [8.595, 0.704, 15.03], [2.105, 6.207, 7.841], [6.129, 3.722, 14.614], [8.967, 1.576, 6.004], [9.662, 3.226, 10.256], [4.511, 8.769, 7.547], [5.692, 8.794, 10.05], [7.072, 8.589, 7.853], [4.584, 9.181, 5.953], [7.591, 1.594, 10.992], [3.244, 10.174, 18.168], [1.116, 0.447, 8.303], [3.552, 1.307, 13.38], [8.209, 4.13, 6.694], [3.106, 8.949, 5.275], [10.355, 6.534, 13.677], [7.763, 10.062, 15.836], [3.564, 4.284, 13.956], [2.342, 2.468, 15.527], [8.014, 2.541, 6.926], [8.266, 6.064, 8.595], [9.832, 5.618, 12.502], [0.682, 6.831, 7.47], [0.907, 7.991, 6.391], [2.811, 10.347, 15.583], [7.036, 8.318, 10.903], [1.533, 2.036, 8.288], [8.169, 0.431, 11.987], [8.243, 2.182, 8.498], [1.484, 4.573, 10.112], [2.145, 10.183, 7.31], [6.48, 2.259, 6.518], [0.81, 0.446, 11.297], [10.131, 0.107, 7.74], [10.202, 5.732, 6.814], [5.232, 6.252, 14.454], [7.892, 6.78, 6.101], [8.597, 5.654, 7.045], [3.987, 2.076, 7.328], [8.492, 9.428, 5.862], [3.321, 6.537, 10.151], [5.085, 4.722, 13.869], [7.302, 9.528, 11.938], [7.26, 4.131, 10.392], [5.31, 1.259, 6.959], [0.48, 10.253, 5.304], [3.58, 1.94, 9.894], [3.064, 2.584, 8.526], [1.174, 10.392, 9.803], [6.791, 6.766, 11.391], [2.675, 5.5, 9.161], [3.295, 1.288, 14.922], [3.922, 7.338, 14.673], [0.239, 4.28, 12.38], [8.195, 2.228, 15.698], [2.733, 9.342, 22.024], [0.895, 5.475, 20.252], [9.762, 6.826, 19.666], [6.195, 0.94, 17.785], [9.732, 9.342, 22.022], [4.65, 10.044, 16.817], [2.543, 6.5, 19.617], [4.484, 9.016, 23.836], [7.361, 4.43, 16.846], [10.81, 8.188, 16.108], [0.997, 7.827, 19.194], [2.729, 1.369, 21.822], [10.206, 6.395, 15.869], [9.768, 0.315, 18.013], [4.126, 5.159, 20.175], [6.232, 4.09, 22.022], [2.665, 5.306, 17.945], [9.733, 4.094, 22.026], [5.918, 8.496, 19.933], [10.193, 0.561, 15.038], [4.482, 1.323, 23.776], [0.981, 6.575, 23.787], [4.484, 10.455, 22.306], [3.377, 8.041, 13.374], [7.983, 6.574, 23.782], [2.734, 4.094, 22.021], [8.316, 6.296, 15.309], [8.011, 2.66, 20.004], [4.257, 7.688, 19.642], [6.27, 1.648, 19.77], [0.985, 3.764, 23.836], [8.222, 5.423, 20.159], [6.232, 7.869, 23.412], [0.982, 10.457, 22.307], [6.089, 2.733, 16.588], [7.981, 3.764, 23.838], [9.93, 3.002, 18.473], [0.982, 9.017, 23.835], [9.73, 1.37, 21.826], [4.899, 10.336, 20.196], [2.608, 4.525, 15.865], [2.42, 2.455, 18.484], [4.785, 1.319, 15.734], [9.656, 1.419, 19.687], [8.32, 4.191, 18.641], [9.732, 7.87, 23.413], [9.734, 6.621, 21.828], [4.484, 6.574, 23.784], [6.232, 2.618, 23.412], [6.23, 1.369, 21.826], [0.982, 1.324, 23.779], [2.91, 0.987, 19.668], [7.981, 9.015, 23.837], [6.081, 3.388, 18.586], [6.23, 6.617, 21.829], [9.533, 5.891, 17.875], [9.733, 2.618, 23.412], [2.732, 7.871, 23.416], [0.99, 0.43, 20.128], [4.387, 2.328, 20.086], [0.983, 5.209, 22.313], [6.234, 9.34, 22.02], [4.483, 5.207, 22.311], [7.983, 1.323, 23.783], [3.95, 3.825, 18.752], [7.983, 5.206, 22.31], [2.731, 6.621, 21.831], [2.733, 2.619, 23.408], [7.984, 10.457, 22.309], [4.482, 3.765, 23.836], [2.766, 6.482, 15.416], [8.116, 8.075, 19.306], [1.103, 9.464, 17.701], [3.567, 2.771, 11.851], [6.046, 8.817, 17.914], [4.697, 8.301, 15.754], [6.502, 6.937, 16.397], [1.212, 9.288, 14.282], [7.984, 9.771, 17.907], [7.86, 0.155, 20.071], [0.57, 4.532, 15.814], [3.151, 8.468, 11.248], [5.585, 4.651, 12.303], [4.423, 3.881, 16.714], [8.14, 4.257, 14.889], [10.827, 2.218, 16.536], [8.016, 0.909, 13.507]]}, "run_times": ["melt and quench of 2 cells with the learned potential PET-MAD, 64 runs (161 atoms): 2,178 to 7,550 s each on 4 vCPUs (AMD EPYC, Intel Xeon).", "r²SCAN relaxation, 127 runs (161 atoms): 115 to 838 s each on 16 vCPUs (AMD EPYC, Intel Xeon).", "HSE06 single point, 4 runs (161 atoms): 594 to 730 s each on 16 vCPUs (AMD EPYC)."]}